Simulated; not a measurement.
{"formula": "Ba(OH)I", "space_group": "Pnma", "property": "refractive index and optical absorption", "method": {"name": "r²SCAN with spin–orbit coupling, by independent particles, with the shift that would give HSE06's gap without the coupling, and without excitons, local fields or phonons", "program": "dft", "known_error": "In our tests it missed 15 measured gaps of compounds of Tl, Pb or Bi by 0.4 eV on average, mostly too low, and eight refractive indices were 4% too high."}, "notes": ["Each transition is smeared by 0.1 eV, which limits how well an onset is placed.", "The remaining notes are on the crystal's structure and ground state.", "The gap in r²SCAN+rVV10 is typically 20 to 30% too narrow, by our tests.", "With spin–orbit coupling a gap in r²SCAN+rVV10 is usually too narrow, so it needn't be nearer the real one than the gap without."], "structure": {"cell": {"a": 7.981, "b": 4.481, "c": 11.002}, "sites": [["Ba", "4c", 0.1884, 0.25, 0.0813], ["O", "4c", 0.3676, 0.25, 0.4646], ["H", "4c", 0.285, 0.25, 0.4005], ["I", "4c", 0.4695, 0.25, 0.8195]], "relaxed_in": "r²SCAN+rVV10", "starting_structure": "a calculated one from the Materials Project"}, "values": {"refractive_index_at_long_wavelengths": 1.87, "electronic_permittivity": 3.5, "refractive_index_at_589_nm": 1.92, "refractive_index_at_589_nm_by_polarisation": {"along a": 1.91, "along b": 1.94, "along c": 1.9}, "birefringence_at_long_wavelengths": 0.037, "birefringence_at_589_nm": 0.042, "abbe_number": 29, "onset_of_direct_absorption_at_1_per_μm_eV": 5.1, "onset_above_band_gap_eV": 0.11, "onset_of_direct_absorption_at_10_per_μm_eV": 5.51, "direct_absorption_at_589_nm_per_μm": 0, "efficiency_of_an_ideal_solar_cell_0.5_μm_thick_by_direct_absorption_percent": 0.0}, "ground_state": {"method": "r²SCAN+rVV10", "program": "dft", "energy_above_hull_meV_per_atom": 0, "magnetic_order": "none"}, "notes_on_the_results": {"notes": ["Every transition is moved up by 0.50 eV, which without the coupling would make the least direct gap 5.27 eV, as in HSE06. The coupling narrows r²SCAN's least direct gap by 0.28 eV, to 4.49 eV, which the shift makes 4.99 eV. It narrows r²SCAN's band gap by 0.28 eV, and the same change turns the 5.27 eV in HSE06 into 4.99 eV.", "Some polarisation reaches 1 per μm at 5.06 eV, and at 5.25 eV all of them do, a spread of 0.19 eV. By axis, it is first reached at 5.09 eV along a, 5.06 eV along b and 5.25 eV along c.", "Up to 12 eV, the mean ε₂, smoothed, has a peak of 6.6 at 7.0 eV.", "Without the coupling, by the same functional and shift, absorption would reach 1 per μm at 5.34 eV, which is 0.07 eV above its band gap of 5.27 eV; the spread between polarisations would be 0.27 eV; the index at 589 nm would be 1.91; the Abbe number would be 29.5; a film's efficiency would be 0.0%.", "The onsets share the error of HSE06's gap. In our tests on crystals other than halides to which it gave 4 to 6 eV, HSE06 missed 14 measured band gaps by 0.4 eV on average, nearly always too narrow, and 28 edges of absorption by as much, either way."]}, "run_times": {"this_property": ["r²SCAN single point, 2 runs (16 atoms): 10 s (30 k-points) and 23 s (108 k-points) on 4 vCPUs (AMD EPYC).", "r²SCAN single point with band energies (16 atoms, 30 k-points, bands at 66 k-points): 23 s on 16 vCPUs (Intel Xeon).", "r²SCAN single point with band energies, 2 runs (16 atoms, 30 k-points): 13 s (bands at 6 k-points) and 14 s (bands at 9 k-points) on 4 vCPUs (AMD EPYC).", "HSE06 single point with band energies (16 atoms, 20 k-points, bands at 7 k-points): 40 s on 16 vCPUs (AMD EPYC).", "r²SCAN+SOC single point with band energies (16 atoms, 30 k-points, with a search for the band edges over many further k-points): 24 s on 16 vCPUs (AMD EPYC).", "r²SCAN+SOC single point with independent-particle optics (16 atoms, 72 k-points, 1,944-point k-mesh for the optics, 184 empty bands): 77 min on 32 vCPUs (AMD EPYC).", "r²SCAN single point with independent-particle optics (16 atoms, 72 k-points, 1,944-point k-mesh for the optics, 92 empty bands): 3.6 min on 16 vCPUs (AMD EPYC).", "r²SCAN single point with independent-particle optics (16 atoms, 40 k-points, 92 empty bands): 11 min on 4 vCPUs (AMD EPYC).", "Together these used 43 vCPU-hours."]}}